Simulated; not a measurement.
{"formula": "KZn4As3", "space_group": "R-3m", "property": "spin–orbit splittings at the band edges", "method": {"name": "r²SCAN with spin–orbit coupling", "program": "dft", "known_error": "In our tests on 11 semiconductors with no atom heavier than tellurium, r²SCAN's split-off energies were typically 5% under the measured ones (in Carrier and Wei, arXiv:cond-mat/0403409), while its gaps are usually too narrow, and its spin splittings have had only one test against measurement (Sakano et al., arXiv:1205.3005)."}, "notes": ["The bands, and so the gap, were made self-consistent with spin–orbit coupling, with no atom moved.", "The crystal has an inversion, which with time reversal keeps every level twofold, so no band's spins are split."], "caution": "Some of these results are doubtful; see the notes after them.", "values": {"r²SCAN_gap_without_the_coupling_eV": 0.34, "r²SCAN_gap_with_the_coupling_eV": 0.25, "valence_top_at": "Γ", "conduction_bottom_at": "Γ", "valence_spin_splitting_meV": 0, "valence_spin_splitting_coefficient_α_eV_Å": 0, "conduction_spin_splitting_meV": 0, "conduction_spin_splitting_coefficient_α_eV_Å": 0}, "structure": {"cell": {"a": 4.159, "c": 34.926}, "sites": [["K", "3a", 0, 0, 0], ["Zn", "6c", 0, 0, 0.1969], ["Zn", "6c", 0, 0, 0.4147], ["As", "3b", 0, 0, 0.5], ["As", "6c", 0, 0, 0.2666]], "relaxed_in": "r²SCAN", "starting_structure": "a calculated one from the Open Quantum Materials Database"}, "ground_state": {"method": "r²SCAN", "program": "dft", "energy_above_hull_meV_per_atom": 8, "magnetic_order": "none"}, "notes_on_the_results": {"notes": ["In so narrow a gap the coupling may have inverted the bands, which this calculation doesn't check.", "Without the coupling, neither edge is a threefold level that lies clear of the other bands, so no split-off energy is given.", "The remaining notes are on the crystal's structure and ground state.", "The crystal lies 8 meV per atom above another structure of this formula, one from our own calculations in space group Cmcm.", "In r²SCAN, a gap as narrow as this crystal's is often half the real one, or less."]}, "run_times": {"this_property": ["r²SCAN+SOC single point with band energies (8 atoms, 100 k-points, with a search for the band edges over many further k-points): 16 s on 16 vCPUs (Intel Xeon)."]}}